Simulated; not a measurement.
{"material": "amorphous Hf₅₃Si₄₇ oxide", "family": "amorphous high-κ oxides", "design": {"base": "Hf", "second": "Si", "second_percent": 47, "third": null, "third_percent": 0, "fourth": null, "fourth_percent": 0, "nitrogen": 0}, "nominal_atomic_percent": {"Hf": 17.67, "O": 66.67, "Si": 15.67}, "method": "One cell of this glass, which learned potentials quenched from the melt and DFT then relaxed. One cell's values scatter about the glass's. Springs kept the hot anions from pairing. So fast a quench leaves more disorder than a real glass has, and the composition may really crystallise or unmix. VASP then calculated the cells in r²SCAN+rVV10 at one k-point, without spin. A learned potential proposes how the ions follow a strain or a field, and directions in which it slides are pinned. That can leave one cell's modulus a fifth too high. The moduli are Voigt's averages, an upper bound. Neighbours are counted within 1.32 times the cation's usual distance to its three nearest anions, and their means are over the cations. The mean bond length averages each kind of bond's median. The formation energy is from the elements' crystals and molecules, with no correction. The electrons' responses are plain r²SCAN's. The spectrum is of independent electrons on a finer mesh, with the empty bands raised by HSE06's shift. Tauc's line is fitted where α is 30,000 to 200,000 per cm, and no gap is given where it ends well below the cells' lowest transitions. The index is at 633 nm, from ε∞ in a finite field, with that spectrum's dispersion.", "check_against_measurements": {"summary": "Against measurements on dense films and bulk glasses of oxides and oxynitrides, this method's mean error, and its root-mean-square error in a change, were: density 1% low and 5% (45 cases); Young's modulus 18% low and 21% (29 cases); index 1% high and 3% (34 cases); dielectric constant κ 3% low and 37% (76 cases); Tauc gap 13% low and 23% (31 cases, and 1 with no value). Over amorphous materials of all sorts, they were 1% high and 2% for 50 bond lengths, and 1% high and 13% for 53 coordination numbers. No formation energy or thermal conductivity was compared.", "properties": {"density": {"bar": "met", "least_change_taken_as_resolved": "12%"}, "Young's modulus": {"bar": "missed, with an error in a change of 21% (23% among films), against a bar of 11% and 64% for predicting no change", "least_change_taken_as_resolved": "26%"}, "refractive index": {"bar": "missed, with an error in a change of 4.1% among films, against a bar of 3.5% and 19% for predicting no change", "least_change_taken_as_resolved": "7%"}, "dielectric constant κ": {"bar": "missed, with an error in a change of 37% (45% among films), against a bar of 15% and 90% for predicting no change", "least_change_taken_as_resolved": "57%"}, "Tauc gap": {"bar": "missed, with an error in a change of 23%, against a bar of 9% and 39% for predicting no change", "least_change_taken_as_resolved": "26%"}, "mean bond length": {"bar": "missed, with an error in a change of 2.7% among films, against a bar of 2% and 22% for predicting no change", "least_change_taken_as_resolved": "4%"}, "mean coordination number": {"bar": "missed, with an error in a change of 13% (15% among films), against a bar of 10% and 69% for predicting no change", "least_change_taken_as_resolved": "17%"}}}, "atoms_in_the_cell": {"Hf": 18, "O": 68, "Si": 16}, "density_g_per_cm3": 6.038, "youngs_modulus_gpa": 116.789, "mean_coordination": 5.294, "mean_bond_length_angstrom": 1.938, "formation_energy_ev_per_atom": -3.341, "bulk_modulus_gpa": 84.329, "shear_modulus_gpa": 46.009, "failures": [], "structure_from_the_learned_potential": {"cubic_cell_side_angstrom": 10.974, "positions_angstrom": {"Hf": [[9.93, 7.843, 6.317], [1.647, 9.804, 0.292], [6.233, 9.602, 6.607], [1.954, 10.89, 3.237], [1.095, 2.65, 8.138], [4.237, 0.946, 7.618], [3.036, 5.384, 3.394], [9.773, 8.782, 2.614], [3.566, 4.934, 9.786], [6.926, 6.469, 7.137], [9.465, 7.143, 10.509], [4.02, 8.249, 8.734], [4.293, 8.196, 1.114], [2.47, 5.949, 6.697], [6.33, 4.28, 1.75], [10.824, 4.788, 5.13], [6.081, 7.932, 3.806], [10.067, 1.841, 5.596]], "O": [[2.944, 9.414, 2.011], [0.563, 0.43, 4.784], [0.175, 2.951, 9.809], [10.122, 8.52, 4.514], [6.062, 9.025, 1.793], [4.973, 1.25, 9.921], [8.217, 10.326, 2.427], [7.926, 5.52, 1.259], [3.316, 9.061, 10.421], [2.929, 6.533, 8.693], [7.425, 4.964, 3.569], [7.722, 6.567, 9.45], [3.325, 6.496, 0.31], [0.857, 7.714, 0.034], [8.73, 5.888, 5.987], [10.797, 3.566, 1.376], [4.712, 4.509, 2.709], [7.062, 9.664, 4.637], [4.603, 7.093, 2.761], [5.628, 5.168, 0.055], [0.374, 0.989, 7.126], [0.175, 9.552, 6.982], [8.026, 8.265, 6.85], [1.477, 5.052, 10.85], [7.03, 10.922, 7.768], [8.794, 0.695, 4.561], [0.392, 6.419, 6.452], [10.009, 5.281, 10.36], [10.056, 8.188, 8.793], [8.953, 3.514, 5.112], [6.309, 0.943, 3.47], [1.846, 4.798, 5.022], [6.707, 4.408, 6.216], [6.805, 10.922, 0.202], [4.666, 8.972, 5.058], [6.451, 2.508, 0.842], [4.938, 2.829, 7.451], [5.055, 2.838, 4.831], [0.034, 3.498, 6.692], [9.871, 7.038, 1.612], [9.885, 5.592, 3.576], [4.61, 10.033, 7.997], [2.151, 3.814, 2.57], [3.648, 0.813, 3.728], [8.806, 1.802, 7.165], [6.267, 6.795, 5.329], [7.982, 7.502, 3.109], [5.31, 0.486, 5.851], [3.473, 3.2, 10.765], [5.679, 7.922, 7.623], [2.91, 8.133, 6.957], [1.097, 1.392, 2.304], [5.51, 5.579, 8.644], [2.864, 7.015, 4.814], [2.407, 4.21, 8.143], [0.08, 3.015, 4.01], [0.764, 10.18, 9.555], [2.69, 0.588, 0.364], [7.602, 1.755, 9.525], [2.704, 1.52, 8.915], [0.377, 9.801, 1.976], [8.497, 8.826, 0.464], [5.473, 7.68, 10.325], [4.204, 5.049, 6.113], [2.669, 0.417, 6.569], [1.727, 6.464, 2.279], [2.001, 9.574, 5.009], [9.353, 10.772, 8.816]], "Si": [[5.012, 1.255, 4.441], [1.707, 6.489, 0.688], [8.708, 6.088, 2.576], [7.582, 0.018, 3.846], [6.472, 1.436, 10.629], [1.202, 10.788, 6.178], [3.405, 1.648, 10.404], [3.157, 8.485, 5.386], [0.815, 2.95, 2.557], [8.236, 0.871, 8.297], [6.211, 6.253, 9.968], [0.059, 4.153, 10.868], [5.149, 3.761, 6.172], [10.561, 9.746, 8.586], [7.909, 4.693, 5.102], [7.346, 9.745, 1.1]]}}, "structure_relaxed_by_dft": {"cubic_cell_side_angstrom": 10.932, "positions_angstrom": {"Hf": [[9.913, 7.8, 6.364], [1.611, 9.792, 0.303], [6.172, 9.551, 6.567], [1.937, 10.87, 3.229], [1.233, 2.517, 8.004], [4.338, 0.959, 7.659], [3.015, 5.365, 3.368], [9.767, 8.718, 2.657], [3.563, 4.891, 9.749], [6.927, 6.464, 7.173], [9.494, 7.097, 10.459], [3.988, 8.177, 8.722], [4.251, 8.151, 1.134], [2.454, 5.891, 6.69], [6.314, 4.255, 1.767], [10.812, 4.751, 5.111], [6.079, 7.874, 3.786], [9.988, 1.83, 5.563]], "O": [[2.911, 9.355, 2.043], [0.57, 0.456, 4.775], [0.284, 2.902, 9.659], [10.129, 8.493, 4.554], [6.034, 8.976, 1.782], [5.013, 1.24, 9.932], [8.199, 10.237, 2.399], [7.909, 5.506, 1.224], [3.253, 9.004, 10.395], [2.863, 6.484, 8.699], [7.387, 4.98, 3.555], [7.701, 6.539, 9.395], [3.311, 6.452, 0.307], [0.813, 7.657, 10.909], [8.726, 5.914, 5.997], [10.713, 3.502, 1.278], [4.687, 4.456, 2.709], [7.034, 9.628, 4.621], [4.591, 7.029, 2.761], [5.609, 5.136, 0.075], [0.212, 0.923, 7.137], [0.265, 9.504, 6.984], [7.993, 8.3, 6.845], [1.471, 5.003, 10.779], [6.688, 0.091, 7.826], [8.781, 0.695, 4.455], [0.402, 6.355, 6.448], [9.967, 5.216, 10.228], [10.034, 8.152, 8.708], [8.917, 3.54, 5.114], [6.273, 0.93, 3.435], [1.874, 4.742, 4.997], [6.708, 4.435, 6.225], [6.848, 10.853, 0.179], [4.681, 8.876, 5.066], [6.493, 2.475, 0.899], [4.958, 2.863, 7.448], [5.085, 2.848, 4.822], [0.092, 3.413, 6.624], [9.882, 6.989, 1.607], [9.844, 5.563, 3.572], [4.393, 9.931, 7.852], [2.083, 3.841, 2.502], [3.616, 0.879, 3.668], [8.609, 1.749, 7.028], [6.316, 6.789, 5.331], [7.982, 7.482, 3.078], [5.214, 0.465, 5.8], [3.507, 3.188, 10.787], [5.666, 7.906, 7.623], [2.913, 7.999, 6.933], [1.065, 1.377, 2.255], [5.458, 5.586, 8.634], [2.767, 7.022, 4.741], [2.468, 4.157, 8.068], [0.038, 3.003, 3.949], [0.598, 10.237, 9.609], [2.741, 0.555, 0.446], [7.631, 1.787, 9.51], [2.778, 1.469, 8.97], [0.384, 9.752, 1.997], [8.465, 8.719, 0.424], [5.461, 7.662, 10.318], [4.22, 5.08, 6.054], [2.562, 0.794, 6.628], [1.711, 6.476, 2.25], [2.126, 9.677, 5.115], [9.132, 10.627, 8.618]], "Si": [[4.979, 1.276, 4.405], [1.684, 6.443, 0.657], [8.699, 6.06, 2.54], [7.55, 0.005, 3.791], [6.52, 1.428, 10.626], [1.222, 10.824, 6.19], [3.45, 1.631, 10.451], [3.152, 8.434, 5.386], [0.767, 2.939, 2.494], [8.07, 0.873, 8.219], [6.201, 6.234, 9.965], [0.067, 4.083, 10.727], [5.159, 3.784, 6.152], [10.473, 9.747, 8.522], [7.893, 4.737, 5.095], [7.337, 9.651, 1.072]]}}, "run_times": ["melt and quench on the learned potential PET-MAD-S 1.6, 6 runs (102 atoms): 3,647 to 8,170 s each on 4 vCPUs (AMD EPYC, Intel Xeon).", "r²SCAN+rVV10 relaxation in VASP, 6 runs (102 atoms): 297 to 1,984 s each on 16 vCPUs (AMD EPYC, Intel Xeon).", "r²SCAN response to a field in VASP, 4 runs (102 atoms): 946 to 1,689 s each on 16 vCPUs (AMD EPYC, Intel Xeon).", "r²SCAN+rVV10 force constants in VASP, 4 runs (102 atoms): 469 to 864 s each on 16 vCPUs (AMD EPYC, Intel Xeon).", "r²SCAN+rVV10 elastic constants in VASP, 6 runs (102 atoms): 795 to 1,424 s each on 16 vCPUs (AMD EPYC, Intel Xeon).", "HSE06 levels in VASP, 4 runs (102 atoms): 144 to 257 s each on 16 vCPUs (AMD EPYC, Intel Xeon).", "r²SCAN optical spectrum in VASP, 4 runs (102 atoms): 489 to 727 s each on 16 vCPUs (AMD EPYC, Intel Xeon)."]}